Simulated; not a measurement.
{"formula": "Li2BaZrF8", "space_group": "I-4", "property": "spin–orbit splittings at the band edges", "method": {"name": "r²SCAN with spin–orbit coupling", "program": "dft", "known_error": "In our tests on 11 semiconductors with no atom heavier than tellurium, r²SCAN's split-off energies were typically 5% under the measured ones (in Carrier and Wei, arXiv:cond-mat/0403409), while its gaps are usually too narrow, and its spin splittings have had only one test against measurement (Sakano et al., arXiv:1205.3005)."}, "notes": ["The bands, and so the gap, were made self-consistent with spin–orbit coupling, with no atom moved.", "Coordinates of k are in the reciprocal axes of the conventional cell.", "The remaining notes are on the crystal's structure and ground state.", "The gap of a halide in r²SCAN is typically 25 to 35% too narrow, by our tests."], "structure": {"cell": {"a": 5.223, "c": 11.506}, "sites": [["Li", "2a", 0, 0, 0], ["Li", "2c", 0, 0.5, 0.25], ["Ba", "2b", 0, 0, 0.5], ["Zr", "2d", 0, 0.5, 0.75], ["F", "8g", 0.1119, 0.2806, 0.9046], ["F", "8g", 0.1838, 0.792, 0.3056]], "relaxed_in": "r²SCAN", "starting_structure": "a guess, made by putting other elements into a structure that a learned potential had relaxed, and scaling its cell"}, "values": {"r²SCAN_gap_without_the_coupling_eV": 6.78, "r²SCAN_gap_with_the_coupling_eV": 6.77, "valence_top_at": "Γ", "conduction_bottom_at": "zone-boundary point k = (0.5, 0.5, 0.5)", "valence_spin_splitting_meV": 0, "valence_spin_splitting_coefficient_α_eV_Å": "under 0.05", "conduction_spin_splitting_meV": 3}, "ground_state": {"method": "r²SCAN", "program": "dft", "energy_above_hull_meV_per_atom": 51, "magnetic_order": "none"}, "notes_on_the_results": {"notes": ["Without the coupling, neither edge is a threefold level that lies clear of the other bands, so no split-off energy is given.", "Spins at the valence edge: the band's two branches lie within 1 meV of each other. Near Γ they have no splitting that is linear in k, or one with a coefficient under 0.05 eV Å. The fit gives about 0.009, which is too small to be resolved here.", "Spins at the conduction edge: the band's two branches lie 3.1 meV apart. The edge is a valley away from the k-points at which time reversal makes them meet, so it has no linear coefficient."]}, "run_times": {"this_property": ["r²SCAN+SOC single point with band energies (12 atoms, 75 k-points, with a search for the band edges over many further k-points): 21 s on 16 vCPUs (Intel Xeon)."]}}